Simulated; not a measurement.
{"formula": "Na3Sn2ClF6", "space_group": "R-3c", "property": "point defect", "of": {"defect": "Mg on Na's site", "site": ["Na", "6b", 0, 0, 0]}, "method": {"name": "HSE06 supercell at one k-point, with the atoms held where r²SCAN left them after a search in PBEsol, and corrected for its size", "program": "VASP 6.6.1, with our DFT code for the band gap and the permittivities, and pydefect 0.10.1 for the correction"}, "notes": ["Charges from +1 to −1 were calculated, in a supercell of 72 atoms whose images lie 9.9 Å apart. There, at one mean-value k-point, away from Γ, VASP relaxed eleven defect structures with PBEsol, and then, with r²SCAN, the best at each charge that the defect held. A relaxation stops, often at its first step in the second functional, once it is predicted to gain under 4 meV more in the first or 8 meV in the second, and that gain is counted. One that runs out of steps may have up to 50 meV left. The size correction (after Kumagai and Oba) uses a static permittivity of 6.1 to 13.3 by axis. Of two sites it is on the one that is lowest at a charge of +1, by 0.32 eV in PBEsol. Its other charges were started only there, and on another site its levels may differ.", "This Mg has its usual valence at a charge of +1, so at −1 the last electrons may be trapped on the host's atoms beside it, or lie in its own 3s shell. Only the nearest neighbours are listed, so longer bonds may be left out.", "The remaining notes are on the crystal's structure and ground state.", "The gap of a halide in r²SCAN is typically 25 to 35% too narrow, by our tests."], "caution": "Some of these results are doubtful; see the notes after them.", "values": {"host_band_gap_eV": 4.23, "stable_charges": null, "transition_levels": [{"charges": "+1/-1", "above_valence_band_eV": null, "below_conduction_band_eV": null}]}, "structure": {"cell": {"a": 5.722, "c": 42.993}, "sites": [["Na", "6b", 0, 0, 0], ["Na", "12c", 0, 0, 0.1844], ["Sn", "12c", 0, 0, 0.1081], ["Cl", "6a", 0, 0, 0.25], ["F", "36f", 0.0434, 0.418, 0.3069]], "relaxed_in": "r²SCAN", "starting_structure": "a calculated one from the Materials Cloud three-dimensional crystals database, as copied in the data set Massive Atomic Diversity"}, "ground_state": {"method": "r²SCAN", "program": "our DFT code", "energy_above_hull_meV_per_atom": 0, "magnetic_order": "none"}, "notes_on_the_results": {"notes": ["VASP then ran HSE06 on three of the defect's structures and on the perfect cell, with the atoms held. Those are the states that were stable in r²SCAN or might become so, and the hybrid hasn't tested any other charge. The valence-band top is the perfect cell's highest level, moved by r²SCAN's step from its k-point to the true top, and the gap of 4.2 eV is HSE06's by our DFT code. These values leave out spin–orbit coupling, which narrows the ground state's gap by 0.02 eV.", "As the Fermi level rises through the gap, the defect's charge seems to go from +1 to −1. (+1/−1) isn't settled: at a charge of 0, the study in r²SCAN, with self-interaction taken out, traps its electron, and the hybrid binds it less than that study does, and by under 0.6 eV if at all, on a structure from that study. Whatever that state's energy, the charges +1 and −1 cross 3.59 eV above the valence-band top and 0.64 eV below the conduction-band bottom, so the donor level is at least that deep. The charge of −1 may not be stable at all, since the state at a charge of 0 may lie lower.", "Counting from the valence-band top, the study from r²SCAN's energies, in the same gap, has (+1/0) at 3.03 eV; (0/−1) unsettled at 4.04 eV. That study's energy at a charge of 0 isn't plain r²SCAN's, whose self-interaction tends to spread a carrier. The trapped electron's energy is taken from its orbital, as calculated in the same structure without that carrier.", "At a charge of +1, it has 6 F at 2.01 Å, where Na had 6 F at 2.27 Å. At a charge of −1, it has 6 F at 1.90 to 2.10 Å, where Na had 6 F at 2.27 Å, and 2 Sn atoms have moved 0.6 to 0.8 Å off their sites.", "With self-interaction taken out, the study in r²SCAN traps an electron 1.21 eV from the conduction-band bottom, at a charge of 0. Methods can differ by half an eV or more on such a carrier, even on one structure.", "These further numbers aren't settled. A state at a charge of 0 isn't counted, since a carrier is bound less than in r²SCAN with its self-interaction taken out. If it is counted, then by HSE06's own states, at +1, 0 and −1, the metastable (+1/0) lies 0.53 eV below the conduction-band bottom.", "HSE06 often makes so wide a gap too narrow, by a few tenths of an eV or, in the widest, by over 2 eV, so levels may lie further from one edge or both than is given, and one just inside the true gap may be missed."], "on_the_method": {"known_error": "Twenty donors' levels were 0.13 eV from measured ones on average, but the eight deeper than 0.1 eV were 0.3 off and the worst 1.2."}}, "run_times": {"this_property": ["Our DFT code, r²SCAN single point (24 atoms, 32 k-points): 11 s on 4 vCPUs (AMD EPYC).", "Our DFT code, HSE06 single point with band energies (24 atoms, 16 k-points, bands at 2 k-points): 75 s on 16 vCPUs (AMD EPYC).", "Our DFT code, r²SCAN single point with band energies (24 atoms, 50 k-points, bands at 4 k-points): 13 s on 4 vCPUs (AMD EPYC).", "Our DFT code, r²SCAN DFPT Γ-point phonons, permittivity and Born charges with their ground state (24 atoms, 32 k-points, further k-points of its own for the field's response): 70 s on 16 vCPUs (AMD EPYC).", "pydefect, finite-size charge corrections, 20 runs: 2 to 6 s each on 4 vCPUs, summing to 65 s.", "Its runs, timed or not, include those on the perfect crystal, and the semilocal search for the defect's structures."]}}